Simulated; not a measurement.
{"capacitor": "A film of polar (Pca2₁) Hf₀.₅Zr₀.₅O₂ (001), 8 cation planes thick, at the polar bulk's lattice, between Pd(111) electrodes", "model": "It's a periodic stack at 0 K, which starts as one domain with abrupt, coherent interfaces, though the search may move their outermost anions. One slab of the electrode joins the film's top to the next image's bottom, which shorts the capacitor. The cell's area is 26.4 Å², each plane has 2 of the film's cations, and the electrodes are strained onto it. The alloy is one ordered arrangement, with the same composition in every layer, so its gap can differ from a random alloy's. Unless a change is named, the film starts stoichiometric, with each face ending in half of a plane of O, one for each outermost cation. Polarisation is counted from the cubic fluorite's, with every O kept between its two planes of cations.", "method": "Plane-wave PAW DFT in VASP 6.6.1 at 520 eV, with 6 irreducible k-points, Gaussian smearing of 0.15 eV and no spin. For each face the learned potential PET-MAD proposed structures, from a basin-hopping search of the registry and the outermost atoms' places, at one orientation of the electrode. Where it found several low ones, they were ranked by three DFT steps each, in a film of 6 cation planes whose middle was held as in the bulk. The whole stack's atoms and its third cell vector were then relaxed in r²SCAN+rVV10, with PET-MAD proposing the steps. Every other method is a single point on that structure. A barrier is the distance from the Fermi level to the film's band edge, extrapolated to its outermost cations along the straight line of the electrostatic potential at its middle's atoms, whose slope is the field. In a polar (001) fluorite that line is fitted with a tail from each face, which falls to 31% a plane, so its field is the one that the middle would have without the faces' distortions. r²SCAN+rVV10's edges are those of a crystal that repeats the film's middle, on a Γ-centred mesh and without spin–orbit coupling. Each other method's edges are those, moved by its difference from r²SCAN+rVV10 in the bulk. r²SCAN+rVV10, PBEsol, LDA and RPBE, whose gaps are too small, are each self-consistent in the whole stack, as is TASK, whose gap is wider. The values with HSE06's edges keep r²SCAN+rVV10's potential and Fermi level in the stack. The polarisation is the Berry phase of the crystal that repeats the middle, and the displacement field adds the electrons' response to the film's field, by PBEsol's optical permittivity. A layer's offset is null where it lacks a fifth or more of the bulk's anions. A contact is a pair within 1.2 times the sum of its covalent radii, and isn't a bond where anions lie between two metals.", "known_errors": "These ideal interfaces miss our marks against measured ones, which are rough, oxidised and full of defects. Our 52 barriers with HSE06's edges are a mean of 0.6 eV (28%) off, counting three that we couldn't calculate as wholly wrong, and their changes between electrodes 0.47 eV (94%), with 71% of signs right. In GaN the Fermi level always came out too near the valence band, by up to 1.2 eV. In our own tests, HSE06 in the whole stack differed from its edges alone by a mean of 0.15 eV, and by up to 0.7 (25%). An electrode twice as thick moved two stacks' barriers by up to 0.07 eV (3%), and Quantum ESPRESSO matched VASP's PBEsol barriers to a mean of 0.01 eV (under 1%). The barriers' changes on switching also miss our mark. Eight are a mean of 0.7 eV (130%) from measured ones, which is worse than guessing no change. SrRuO₃'s screening length on BaTiO₃ is 2.1 and 3.4 times two measured ones. An electrode twice as thick moved two stacks' changes by 0.05 eV (14 and 10%). Faces of nearly the same energy can have very different barriers, and the search can miss a lower one. Between HfO₂, Hf₀.₅Zr₀.₅O₂ and ZrO₂ on one electrode, beyond the usual shift between those films, 30% of the barriers differed by over 0.25 eV (14% of their mean), and the worst by 2.5 eV, which can reverse the change on switching. So such a difference may come from the face that was found, and not from the film or electrode.", "numerical_checks": "The relaxation took 4 DFT points, and left a largest force of 0.015 eV/Å. With the faces' tails fitted, r²SCAN+rVV10's voltage across the film, as the top's barrier less the bottom's, is 0.65 V, where a plain line gives 0.33. A single point with spin ended with moments of up to 0.30 µB, on Pd, and an energy 0.039 eV a cell lower. A finer k-mesh moves PBEsol's barriers by up to 0.011 eV (0.3% of its gap), and the voltage across the film from 0.633 to 0.636 V (by 1%). Spin moves r²SCAN+rVV10's barriers by up to 0.012 eV (0.3% of its gap), and the voltage across the film from 0.654 to 0.668 V (by 2%).", "doubts": ["The electrode is strained by up to 5.4%."], "the_film's_bulk": {"lattice": "stress-free", "atoms_in_its_cell": 12, "that_cell's_r²SCAN+rVV10_edges_A": [5.245, 5.035, 5.057], "angles_deg": [90.0, 90.0, 90.0], "gaps_eV": {"r²SCAN+rVV10": 4.59, "PBEsol": 4.03, "LDA": 3.97, "RPBE": 4.14, "TASK": 5.33, "HSE06": 5.75}, "the_polar_phase's_r²SCAN+rVV10_polarisation_across_the_film_uC_per_cm2": 54.7, "its_PBEsol_optical_permittivity": 5.22}, "the_electrodes": {"crystal": "fcc Pd", "face": "Pd(111)", "r²SCAN+rVV10_bulk_a_b_c_A": [3.899, 3.899, 3.899], "principal_strains_to_fit_the_film_percent": [5.4, -4.9], "atomic_planes": 5, "atoms_in_its_first_plane": {"Pd": 4}}, "on_switching": {"about": "The downward state is the upward one inverted. Each polarity has its own lowest interfaces, so these include any change in their bonding or registry, which a real electrode may not follow. The effective screening length is ε₀ times the barrier's change over the displacement field's, and is negative where that bonding outweighs the imperfect screening.", "either_electrode": {"electron_barrier_with_the_polarisation_pointing_away_less_towards_it_eV": {"r²SCAN+rVV10": -0.65, "PBEsol": -0.63, "LDA": -0.62, "RPBE": -0.63, "TASK": -0.69, "the_methods_agree_in_sign": "yes", "PBEsol_on_a_finer_k-mesh": -0.64, "r²SCAN+rVV10_with_spin": -0.67}, "r²SCAN+rVV10_effective_screening_length_A": -0.046}}, "polarised_upwards": {"outcome": "It stays polar, with 111% of the bulk's polarisation across its middle.", "between_the_outermost_cation_planes_A": 17.49, "barriers_at_the_bottom_and_top_eV": {"HSE06's edges on r²SCAN+rVV10's line-up": {"for_electrons": [2.77, 3.43], "for_holes": [2.99, 2.34]}, "r²SCAN+rVV10": {"for_electrons": [2.35, 3.01], "for_holes": [2.26, 1.6]}, "PBEsol": {"for_electrons": [2.06, 2.69], "for_holes": [1.98, 1.35]}, "LDA": {"for_electrons": [2.02, 2.64], "for_holes": [1.97, 1.35]}, "RPBE": {"for_electrons": [2.12, 2.75], "for_holes": [2.03, 1.41]}, "TASK": {"for_electrons": [2.77, 3.47], "for_holes": [2.57, 1.87]}, "PBEsol_on_a_finer_k-mesh": {"for_electrons": [2.06, 2.7], "for_holes": [1.98, 1.34]}, "r²SCAN+rVV10_with_spin": {"for_electrons": [2.34, 3.01], "for_holes": [2.27, 1.6]}}, "upward_field_in_the_film_MV_per_cm": {"r²SCAN+rVV10": 3.7, "PBEsol": 3.6, "LDA": 3.5, "RPBE": 3.6, "TASK": 4.0}, "r²SCAN+rVV10_in_the_middle": {"upward_polarisation_of_its_structure_at_no_field_uC_per_cm2": 60.7, "upward_displacement_field_uC_per_cm2": 62.4, "strain_across_the_film_percent": -0.3}, "r²SCAN+rVV10_cation_planes_from_the_bottom": {"height_A": [0.0, 2.51, 5.04, 7.56, 10.08, 12.6, 15.09, 17.49], "cations'_offset_above_their_layer's_anions_A": [null, 0.31, 0.32, 0.32, 0.32, 0.33, 0.35, null], "that_offset_in_the_bulk_A": [0.29, 0.29, 0.29, 0.29, 0.29, 0.29, 0.29, 0.29], "states_at_the_Fermi_level_per_eV_and_cation": [0.055, 0.0028, 0.00022, 1.6e-05, 3.5e-05, 0.00044, 0.0078, 0.039], "cations'_mean_Bader_charge_e": [2.59, 2.67, 2.67, 2.67, 2.67, 2.67, 2.67, 2.47]}, "r²SCAN+rVV10_interfaces": {"bottom": {"outermost_cations_to_the_electrode's_first_plane_A": 2.86, "that_plane's_buckling_A": 0.06, "outermost_non-metals'_heights_beyond_those_cations_A": {"O": [1.24, 1.24]}, "contacts_from_the_film_to_the_electrode": [{"pair": "O–Pd", "per_nm2": 15.1, "shortest_and_mean_A": [2.14, 2.16]}, {"pair": "Hf–Pd", "per_nm2": 7.6, "shortest_and_mean_A": [2.96, 3.25]}, {"pair": "Zr–Pd", "per_nm2": 11.4, "shortest_and_mean_A": [3.0, 3.36]}], "Bader_charge_of_the_electrode's_nearer_half_e_per_nm2": 1.6, "outermost_non-metals'_mean_Bader_charges_e": {"O": -1.14}, "search": "PET-MAD relaxed 192 structures, and DFT tried 4. In J/m² over the chosen one they had 0.04, 0.00, 0.35, 0.44 in r²SCAN+rVV10, roughly, and -0.05, 0.00, 0.20, 0.26 on PET-MAD."}, "top": {"outermost_cations_to_the_electrode's_first_plane_A": 2.4, "that_plane's_buckling_A": 0.06, "outermost_non-metals'_heights_beyond_those_cations_A": {"O": [0.21, 0.25]}, "contacts_from_the_film_to_the_electrode": [{"pair": "O–Pd", "per_nm2": 7.6, "shortest_and_mean_A": [2.22, 2.24]}, {"pair": "Zr–Pd", "per_nm2": 15.1, "shortest_and_mean_A": [2.75, 3.05]}, {"pair": "Hf–Pd", "per_nm2": 15.1, "shortest_and_mean_A": [2.79, 3.07]}], "Bader_charge_of_the_electrode's_nearer_half_e_per_nm2": -2.28, "outermost_non-metals'_mean_Bader_charges_e": {"O": -1.22}, "search": "PET-MAD relaxed 192 structures, and DFT tried 2. In J/m² over the chosen one they had 0.00, 0.17 in r²SCAN+rVV10, roughly, and 0.00, 0.17 on PET-MAD."}}, "r²SCAN+rVV10_structure": {"formula": "O32Zr8Hf8Pd20", "cell_A": [[0.002, 5.035, 0.0], [-5.245, 0.0, 0.0], [-2.32, -0.205, 31.763]], "atoms_x_y_z_A": "Pd -4.79 3.61 -5.16; Pd -2.16 3.60 -5.14; Pd -3.43 1.08 -5.07; Pd -0.81 1.11 -5.05; Pd -4.88 0.07 -2.88; Pd -3.69 2.49 -2.88; Pd -2.26 0.04 -2.86; Pd -1.06 2.50 -2.83; O -4.20 3.80 -1.24; O -1.58 3.84 -1.24; Zr -2.82 2.68 -0.02; Hf -0.19 4.87 0.02; O -1.93 0.92 0.60; O -4.56 1.59 0.62; O -3.90 3.99 1.25; O -1.25 3.56 1.25; Hf -5.09 2.59 2.50; Zr -2.46 4.98 2.51; O -3.32 1.65 3.15; O -0.69 0.89 3.17; O -1.39 3.57 3.75; O -4.03 3.98 3.76; Hf -0.18 4.93 5.03; Zr -2.80 2.61 5.04; O -1.96 0.86 5.66; O -4.59 1.62 5.69; O -3.89 3.98 6.29; O -1.24 3.56 6.29; Zr -2.46 4.95 7.56; Hf -5.09 2.61 7.56; O -3.31 1.66 8.18; O -0.68 0.88 8.21; O -4.03 3.99 8.81; O -1.38 3.56 8.81; Hf -0.19 4.94 10.08; Zr -2.81 2.60 10.09; O -1.98 0.84 10.69; O -4.60 1.64 10.71; O -3.90 3.99 11.34; O -1.25 3.55 11.34; Hf -5.08 2.61 12.59; Zr -2.46 4.95 12.60; O -3.27 1.70 13.15; O -0.64 0.83 13.16; O -4.01 4.01 13.88; O -1.36 3.54 13.88; Hf -0.22 4.94 15.08; Zr -2.83 2.60 15.10; O -2.07 0.75 15.49; O -4.71 1.75 15.52; O -3.98 4.06 16.43; O -1.33 3.53 16.44; Hf -5.08 2.55 17.48; Zr -2.48 5.02 17.51; O -3.19 1.84 17.70; O -0.59 0.73 17.75; Pd -4.44 3.85 19.86; Pd -1.82 3.79 19.89; Pd -0.57 1.25 19.90; Pd -3.20 1.37 19.92; Pd -0.51 2.81 22.13; Pd -1.84 0.33 22.18; Pd -4.45 0.34 22.18; Pd -3.14 2.86 22.19; Pd -0.51 4.38 24.38; Pd -1.81 1.85 24.42; Pd -3.14 4.41 24.43; Pd -4.43 1.86 24.44"}}, "run_times": ["r²SCAN+rVV10 relaxation of the film's bulk crystal in VASP (12 atoms): 974 s on 32 vCPUs (AMD EPYC).", "r²SCAN+rVV10, PBEsol, LDA, RPBE, TASK band edges of the film's bulk crystal in VASP (12 atoms): 110 s on 32 vCPUs (AMD EPYC).", "HSE06 band edges of the film's bulk crystal in VASP (12 atoms): 2,856 s on 32 vCPUs (AMD EPYC).", "r²SCAN+rVV10 Berry phases and PBEsol optical permittivity of the film's bulk crystal in VASP (12 atoms): 1,084 s on 32 vCPUs (AMD EPYC).", "r²SCAN+rVV10 relaxation of an electrode's bulk crystal in VASP (4 atoms): 240 s on 16 vCPUs (AMD EPYC).", "search for an interface's structure with the learned potential PET-MAD, 2 runs (44 atoms): 212 to 233 s each on 32 vCPUs (AMD EPYC).", "first relaxation of a capacitor with the learned potential PET-MAD, 6 runs (56 to 68 atoms): 11 to 16 s each on 8 vCPUs (AMD EPYC).", "r²SCAN+rVV10 relaxation of a capacitor in VASP, with steps from PET-MAD, 6 runs (56 to 68 atoms): 600 to 1,841 s each on 32 vCPUs (AMD EPYC, Intel Xeon).", "r²SCAN+rVV10 single point of a capacitor in VASP, with Bader charges by critic2 (68 atoms): 409 s on 32 vCPUs (AMD EPYC).", "PBEsol, LDA, RPBE single points of a capacitor in VASP (68 atoms): 485 s on 32 vCPUs (AMD EPYC).", "PBEsol single point of a capacitor in VASP (68 atoms): 342 s on 32 vCPUs (AMD EPYC).", "r²SCAN+rVV10 single point of a capacitor with spin in VASP (68 atoms): 1,211 s on 32 vCPUs (AMD EPYC).", "TASK single point of a capacitor in VASP (68 atoms): 394 s on 32 vCPUs (AMD EPYC).", "r²SCAN+rVV10 band edges and Berry phase of a crystal that repeats the film's middle in VASP (12 atoms): 102 s on 32 vCPUs (AMD EPYC)."]}